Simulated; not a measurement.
{"formula": "La2MgTiO6", "space_group": "R-3", "property": "electronic permittivity and Born charges", "method": {"name": "HSE06 perturbation theory, with the ions held, on the structure from r²SCAN", "program": "dft", "known_error": "In our tests of HSE06 on 19 crystals without moments, the electronic permittivity was typically 2% from the measured one, and at worst 35% too low."}, "notes": ["The indices and the reflectance, at normal incidence, hold well below the gap and above the vibrations, and the polarisability is by Clausius and Mossotti's relation. A single permittivity is a mean over directions, and the single index and the reflectance follow from the mean electronic permittivity. The principal indices are listed lowest first, and the birefringence is their spread.", "Tensors have x along a and y in the plane of a and b, and a Born tensor is that of the atom at its site's listed position, with a row for each direction of the field.", "The structure's stability wasn't tested in HSE06.", "The remaining notes are on the crystal's structure and ground state.", "In a wide-gap oxide of Ti, V, Nb, Ta, Mo or W, the gap in r²SCAN is typically 0 to 15% below the measured edge of absorption, by our tests."], "values": {"electronic_permittivity": 4.52, "refractive_index": 2.13, "principal_refractive_indices": [2.089, 2.144, 2.144], "birefringence": 0.055, "reflectance_below_the_gap": 0.13, "electronic_polarisability_Å3_per_formula_unit": 15.7, "electronic_permittivity_tensor": [[4.6, 0, 0], [0, 4.6, 0], [0, 0, 4.36]], "born_charges_e": [{"site": "La", "mean": 4.22, "tensor": [[4.4, 0.22, 0], [-0.22, 4.4, 0], [0, 0, 3.86]]}, {"site": "Mg", "mean": 2.41, "tensor": [[2.44, -0.09, 0], [0.09, 2.44, 0], [0, 0, 2.35]]}, {"site": "Ti", "mean": 5.04, "tensor": [[5.15, -0.52, 0], [0.52, 5.15, 0], [0, 0, 4.82]]}, {"site": "O", "mean": -2.65, "tensor": [[-2.46, -0.24, 0.28], [-0.3, -3.01, 0.4], [0.25, 0.45, -2.48]]}]}, "structure": {"cell": {"a": 5.591, "c": 13.459}, "sites": [["La", "6c", 0, 0, 0.2499], ["Mg", "3a", 0, 0, 0], ["Ti", "3b", 0, 0, 0.5], ["O", "18f", 0.0101, 0.4348, 0.2487]], "relaxed_in": "r²SCAN", "starting_structure": "a calculated one from the Open Quantum Materials Database"}, "ground_state": {"method": "r²SCAN", "program": "dft", "energy_above_hull_meV_per_atom": 6, "magnetic_order": "none"}, "notes_on_the_results": {"notes": ["The remaining notes are on the crystal's structure and ground state.", "The crystal lies 6 meV per atom above another structure of this formula, a measured one (COD 1521493) in space group P2_1/c."]}, "run_times": {"this_property": ["HSE06 single point (10 atoms, 3×3×3 k-mesh): 7 s on 16 vCPUs (AMD EPYC).", "HSE06 DFPT permittivity and Born charges with their ground state (10 atoms, 3×3×3 k-mesh, further k-points of its own for the field's response): 19 s on 16 vCPUs (AMD EPYC).", "Together these used 6.9 vCPU-minutes."]}}